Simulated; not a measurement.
{"formula": "CaHfPt2", "space_group": "P4/mmm", "property": "Bader charges", "method": {"name": "r²SCAN, with Bader's analysis of the density", "program": "our DFT code", "known_error": "In our tests on over 100 crystals, our DFT code's and VASP's mean charges of an element differed by 0.01 e in the median, and by about 0.3 e at most, in perchlorates, where our DFT code's match a calculation with all the electrons."}, "notes": ["A Bader charge is not an oxidation state: in a salt it's usually smaller, and in an alloy it also counts how the atoms share the space.", "Our own script averages the atoms' charges, and gives any maximum of the density on a bond between two like atoms of a non-metal or metalloid to those atoms.", "Electrons between the atoms, as in an electride, count as an atom's unless the density has a maximum there.", "The values leave out spin–orbit coupling."], "values": {"mean_charges_e": {"Ca": 1.37, "Hf": 1.9, "Pt": -1.64}, "mean_basin_volumes_Å3": {"Ca": 13.5, "Hf": 12.4, "Pt": 27.1}}, "structure": {"cell": {"a": 3.339, "c": 7.18}, "sites": [["Ca", "1a", 0, 0, 0], ["Hf", "1b", 0, 0, 0.5], ["Pt", "2h", 0.5, 0.5, 0.2939]], "relaxed_in": "r²SCAN", "starting_structure": "a calculated one from the Open Quantum Materials Database"}, "ground_state": {"method": "r²SCAN", "program": "our DFT code", "energy_above_hull_meV_per_atom": 11, "magnetic_order": "none"}, "run_times": {"this_property": ["Our DFT code, r²SCAN single point with Bader charges (4 atoms, 2,700 k-points): 25 s on 4 vCPUs (AMD EPYC)."]}}